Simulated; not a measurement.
{"formula": "C9H10ClN3O5Ru", "space_group": "P-1", "property": "electric field gradients and quadrupole couplings", "method": {"name": "r²SCAN+rVV10", "program": "dft", "known_error": "In our tests on 74 crystals, 83 quadrupole couplings of various elements lay typically 10% from the measured ones, and within 25% four times in five, though small ones can be far off."}, "notes": ["The gradients are for atoms at rest. Vzz is the tensor's principal value of largest size. A coupling is the size of eQVzz/h, for the isotope's tabulated quadrupole moment Q (Stone, IAEA, INDC(NDS)-0833, 2021). A site's number counts its element's sites in the structure's order.", "Our tests had no ²H, and no ¹⁴N in a molecule. Where water or a CH₃, NH₃ or NH₄ group turns, a measured coupling is an average, and can be far smaller.", "The remaining notes are on the crystal's structure and ground state.", "In a crystal of molecules, the gap in r²SCAN+rVV10 was typically 35 to 45% narrower than by G₀W₀ in our tests."], "caution": "Some of these results are doubtful; see the notes after them.", "values": {"sites": {"Ru": {"Vzz_1e21_V_per_m2": 7.71, "asymmetry": 0.73, "isotope": "101Ru", "quadrupole_coupling_size_MHz": 85.7, "highest_NQR_line_MHz": 23.7}, "C1": {"Vzz_1e21_V_per_m2": -2.59, "asymmetry": 0.28}, "C2": {"Vzz_1e21_V_per_m2": -6.22, "asymmetry": 0.09}, "C3": {"Vzz_1e21_V_per_m2": -1.15, "asymmetry": 0.79}, "C4": {"Vzz_1e21_V_per_m2": -4.35, "asymmetry": 0.94}, "C5": {"Vzz_1e21_V_per_m2": -2.13, "asymmetry": 0.13}, "C6": {"Vzz_1e21_V_per_m2": 1.97, "asymmetry": 0.95}, "C7": {"Vzz_1e21_V_per_m2": 4.88, "asymmetry": 0.11}, "C8": {"Vzz_1e21_V_per_m2": -6.52, "asymmetry": 0.11}, "C9": {"Vzz_1e21_V_per_m2": 0.65, "asymmetry": 0.45}, "O1": {"Vzz_1e21_V_per_m2": 0.89, "asymmetry": 0.35, "isotope": "17O", "quadrupole_coupling_size_MHz": 0.55, "highest_NQR_line_MHz": 0.161}, "O2": {"Vzz_1e21_V_per_m2": -10.6, "asymmetry": 0.4, "isotope": "17O", "quadrupole_coupling_size_MHz": 6.53, "highest_NQR_line_MHz": 1.9}, "O3": {"Vzz_1e21_V_per_m2": 21.5, "asymmetry": 0.46, "isotope": "17O", "quadrupole_coupling_size_MHz": 13.3, "highest_NQR_line_MHz": 3.85}, "O4": {"Vzz_1e21_V_per_m2": 15.3, "asymmetry": 0.32, "isotope": "17O", "quadrupole_coupling_size_MHz": 9.49, "highest_NQR_line_MHz": 2.79}, "O5": {"Vzz_1e21_V_per_m2": 1.54, "asymmetry": 0.5, "isotope": "17O", "quadrupole_coupling_size_MHz": 0.953, "highest_NQR_line_MHz": 0.274}, "N1": {"Vzz_1e21_V_per_m2": -4.13, "asymmetry": 0.69, "isotope": "14N", "quadrupole_coupling_size_MHz": 2.04, "highest_NQR_line_MHz": 1.89}, "N2": {"Vzz_1e21_V_per_m2": -4.33, "asymmetry": 0.38, "isotope": "14N", "quadrupole_coupling_size_MHz": 2.14, "highest_NQR_line_MHz": 1.81}, "N3": {"Vzz_1e21_V_per_m2": 7.39, "asymmetry": 0.96, "isotope": "14N", "quadrupole_coupling_size_MHz": 3.65, "highest_NQR_line_MHz": 3.62}, "H1": {"Vzz_1e21_V_per_m2": 2.98, "asymmetry": 0.07, "isotope": "2H", "quadrupole_coupling_size_MHz": 0.206, "highest_NQR_line_MHz": 0.158}, "H2": {"Vzz_1e21_V_per_m2": 1.85, "asymmetry": 0.33, "isotope": "2H", "quadrupole_coupling_size_MHz": 0.128, "highest_NQR_line_MHz": 0.106}, "H3": {"Vzz_1e21_V_per_m2": 2.7, "asymmetry": 0.08, "isotope": "2H", "quadrupole_coupling_size_MHz": 0.186, "highest_NQR_line_MHz": 0.143}, "H4": {"Vzz_1e21_V_per_m2": 3.26, "asymmetry": 0.12, "isotope": "2H", "quadrupole_coupling_size_MHz": 0.225, "highest_NQR_line_MHz": 0.175}, "H5": {"Vzz_1e21_V_per_m2": 2.72, "asymmetry": 0.09, "isotope": "2H", "quadrupole_coupling_size_MHz": 0.188, "highest_NQR_line_MHz": 0.145}, "H6": {"Vzz_1e21_V_per_m2": 2.88, "asymmetry": 0.03, "isotope": "2H", "quadrupole_coupling_size_MHz": 0.199, "highest_NQR_line_MHz": 0.151}, "H7": {"Vzz_1e21_V_per_m2": 2.96, "asymmetry": 0.08, "isotope": "2H", "quadrupole_coupling_size_MHz": 0.205, "highest_NQR_line_MHz": 0.158}, "H8": {"Vzz_1e21_V_per_m2": 2.73, "asymmetry": 0.07, "isotope": "2H", "quadrupole_coupling_size_MHz": 0.188, "highest_NQR_line_MHz": 0.145}, "H9": {"Vzz_1e21_V_per_m2": 2.76, "asymmetry": 0.03, "isotope": "2H", "quadrupole_coupling_size_MHz": 0.191, "highest_NQR_line_MHz": 0.145}, "H10": {"Vzz_1e21_V_per_m2": 2.87, "asymmetry": 0.04, "isotope": "2H", "quadrupole_coupling_size_MHz": 0.199, "highest_NQR_line_MHz": 0.151}, "Cl": {"Vzz_1e21_V_per_m2": 14.0, "asymmetry": 0.05, "Vzz_axis": "towards a neighbouring Ru", "isotope": "35Cl", "quadrupole_coupling_size_MHz": 27.7, "highest_NQR_line_MHz": 13.8}}}, "structure": {"cell": {"a": 6.824, "b": 7.614, "c": 13.694, "alpha": 75.23, "beta": 90.72, "gamma": 65.28}, "sites": [["Ru", "2i", 0.1848, 0.2892, 0.2524], ["C", "2i", 0.0434, 0.7862, 0.4171], ["C", "2i", 0.0691, 0.2926, 0.1285], ["C", "2i", 0.0865, 0.8837, 0.6335], ["C", "2i", 0.1883, 0.561, 0.1874], ["C", "2i", 0.1926, 0.8394, 0.3673], ["C", "2i", 0.2147, 0.6719, 0.6518], ["C", "2i", 0.36, 0.7559, 0.0952], ["C", "2i", 0.4629, 0.1502, 0.2213], ["C", "2i", 0.4374, 0.2876, 0.9554], ["O", "2i", 0.002, 0.2878, 0.0525], ["O", "2i", 0.035, 0.7234, 0.185], ["O", "2i", 0.2396, 0.3601, 0.7172], ["O", "2i", 0.3647, 0.5602, 0.1459], ["O", "2i", 0.367, 0.9315, 0.7997], ["N", "2i", 0.1101, 0.0445, 0.3362], ["N", "2i", 0.1305, 0.0378, 0.584], ["N", "2i", 0.1281, 0.5609, 0.7016], ["H", "2i", 0.0464, 0.641, 0.4509], ["H", "2i", 0.1416, 0.3052, 0.7579], ["H", "2i", 0.2114, 0.8447, 0.041], ["H", "2i", 0.2666, 0.0268, 0.5512], ["H", "2i", 0.3552, 0.8331, 0.153], ["H", "2i", 0.292, 0.3705, 0.8993], ["H", "2i", 0.3505, 0.7443, 0.3518], ["H", "2i", 0.3712, 0.6097, 0.625], ["H", "2i", 0.4309, 0.3746, 1.0084], ["H", "2i", 0.4351, 0.1467, 0.998], ["Cl", "2i", 0.3355, 0.2793, 0.419]], "relaxed_in": "r²SCAN+rVV10", "starting_structure": "a measured one from the Crystallography Open Database"}, "ground_state": {"method": "r²SCAN+rVV10", "program": "dft", "energy_above_hull_meV_per_atom": 245, "magnetic_order": "none"}, "notes_on_the_results": {"notes": ["By Löwdin's projections, Cl's p orbital along the axis of Vzz holds 1.72 electrons, and the two across it 1.94 each on average. These counts move charge from anions to cations, so they compare only between sites with like neighbours, and to about 0.03 electron. In our tests such counts followed large changes of a gradient, but not always those of about 10%.", "Where the asymmetry is near 1, Vzz's sign and axis say little."]}, "run_times": {"this_property": ["r²SCAN+rVV10 single point with electric field gradients (58 atoms, 80 k-points): 35 s on 16 vCPUs (Intel Xeon).", "r²SCAN+rVV10 single point (58 atoms, 80 k-points): 56 s on 16 vCPUs (Intel Xeon).", "Together these used 24 vCPU-minutes."]}}